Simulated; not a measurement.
{"formula": "YHfAu4", "space_group": "P4/mmm", "property": "surface energy and work function", "of": {"face": "(0 0 1)", "terminations": ["half a plane of Au, with Au at 1.47 Å and Hf at 2.88 Å beneath it as cut", "half a plane of Au, with Y at 1.57 Å beneath it as cut"]}, "method": {"name": "r²SCAN on a slab", "program": "dft", "known_error": "In our r²SCAN tests, work functions were 0.2 eV too low on average and up to 0.7 (37 faces of 16 crystals), and five elements' mean surface energies within 21% of measurement; compounds' are untested."}, "notes": ["The surface stress is rough: in our test on one face of a metal, it went from 0.8 to 1.9 N/m with the mesh and the thickness.", "The cut leaves half of one plane on each side, and a face that ends in a whole plane can have very different values.", "The cut breaks 22.9 Y–Au (3.00 to 3.04 Å), 19.0 Au–Au (2.95 to 3.14 Å) and 3.8 Hf–Au (2.88 Å) bonds per nm², for the two new faces together.", "The slab's two sides differ, so its energy and stress are their means, and any pair of numbers is in the order of the terminations.", "The slab is bare and stoichiometric. A learned potential (PET-OMat) chose its cut and starting positions, from which r²SCAN relaxed it, with its middle held. A reconstruction may have been missed, and no other thickness was tried.", "The values leave out spin–orbit coupling."], "values": {"mean_surface_energy_J_per_m2": 1.63, "work_function_eV": [4.53, 4.15], "mean_tensile_surface_stress_averaged_over_directions_N_per_m": 2.0, "outer_atoms_move_out_from_slab_middle_A": [{"Au": -0.29}, {"Au": 0.11}]}, "structure": {"cell": {"a": 3.623, "c": 8.908}, "sites": [["Y", "1a", 0, 0, 0], ["Hf", "1d", 0.5, 0.5, 0.5], ["Au", "2g", 0, 0, 0.341], ["Au", "2h", 0.5, 0.5, 0.1762]], "relaxed_in": "r²SCAN", "starting_structure": "a calculated one from the Open Quantum Materials Database", "slab": {"atoms": 24, "thickness_A": 17.8, "surface_cell": {"a": 3.62, "b": 7.25, "gamma": 90.0}}}, "ground_state": {"method": "r²SCAN", "program": "dft", "energy_above_hull_meV_per_atom": 3, "magnetic_order": "none"}, "notes_on_the_results": {"notes": ["Another cut of this face gives 1.59 J/m², as the mean of its two sides."]}, "run_times": {"this_property": ["The learned potential PET-OMat, first guess at the structure, which DFT may not use (6 atoms): 10 s on 4 vCPUs (AMD EPYC).", "The learned potential PET-OMat, screening and relaxations of candidate slabs, 3 runs (at most 112 atoms): from 29 s (1 face) to 3.4 min (14 faces) on 16 vCPUs (AMD EPYC), summing to 4.7 min.", "r²SCAN relaxation in a fixed cell, 6 runs (cell with vacuum): from 16 s (12 atoms, 100 k-points, 4 steps) to 97 s (48 atoms, 25 k-points, 5 steps) on 16 vCPUs, summing to 4.6 min.", "r²SCAN single point, 8 runs: from 25 s (12 atoms, 960 k-points) to 2.3 min (48 atoms, 56 k-points, cell with vacuum) on 16 vCPUs, summing to 7.9 min.", "r²SCAN single point, 4 runs: from 30 s (6 atoms, 1,800 k-points) to 83 s (6 atoms, 2,002 k-points) on 4 vCPUs (Intel Xeon), summing to 3.9 min.", "Together these used 4.9 vCPU-hours.", "These runs were for 6 cuts of its faces together."]}}